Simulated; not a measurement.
{"formula": "K2PtO3", "space_group": "P6_3/mcm", "property": "spin–orbit splittings at the band edges", "method": {"name": "r²SCAN with spin–orbit coupling", "program": "dft", "known_error": "In our tests on 11 semiconductors with no atom heavier than tellurium, r²SCAN's split-off energies were typically 5% under the measured ones (in Carrier and Wei, arXiv:cond-mat/0403409), while its gaps are usually too narrow, and its spin splittings have had only one test against measurement (Sakano et al., arXiv:1205.3005)."}, "notes": ["The bands, and so the gap, were made self-consistent with spin–orbit coupling, with no atom moved.", "The crystal has an inversion, which with time reversal keeps every level twofold, so no band's spins are split.", "Coordinates of k are in the reciprocal axes of the conventional cell.", "The remaining notes are on the crystal's structure and ground state.", "In our tests on compounds of Rh, Ir, Pd, Pt or Au with oxygen or a halogen, the gap in r²SCAN was typically 30 to 50% narrower than HSE06's, which may itself be too wide.", "With spin–orbit coupling a gap in r²SCAN is usually too narrow, so it needn't be nearer the real one than the gap without."], "structure": {"cell": {"a": 5.937, "c": 5.794}, "sites": [["K", "4d", "1/3", "2/3", 0], ["Pt", "2b", 0, 0, 0], ["O", "6g", 0.2462, 0, 0.25]], "relaxed_in": "r²SCAN", "starting_structure": "a guess, made by putting other elements into another crystal's structure, and relaxing or resizing it with learned potentials"}, "values": {"r²SCAN_gap_without_the_coupling_eV": 2.34, "r²SCAN_gap_with_the_coupling_eV": 2.14, "valence_top_at": "K", "conduction_bottom_at": "near k = (0.21, 0.21, 0.37)", "valence_spin_splitting_meV": 0, "valence_spin_splitting_coefficient_α_eV_Å": 0, "conduction_spin_splitting_meV": 0, "conduction_spin_splitting_coefficient_α_eV_Å": 0}, "ground_state": {"method": "r²SCAN", "program": "dft", "energy_above_hull_meV_per_atom": 0, "magnetic_order": "none"}, "notes_on_the_results": {"notes": ["Without the coupling, neither edge is a threefold level that lies clear of the other bands, so no split-off energy is given."]}, "run_times": {"this_property": ["r²SCAN+SOC single point with band energies (12 atoms, 4×4×4 k-mesh, with a search for the band edges over many further k-points): 7 s on 16 vCPUs (Intel Xeon)."]}}